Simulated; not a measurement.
{"formula": "AgMgInF6", "space_group": "P4_2nm", "property": "point defect", "of": {"defect": "F vacancy", "site": ["F", "4c", 0.1721, 0.1721, 0.4954]}, "method": {"name": "HSE06 supercell at one k-point, with the atoms held where r²SCAN left them after a search in PBEsol, and corrected for its size", "program": "VASP 6.6.1, with our DFT code for the band gap and the permittivities, and pydefect 0.10.1 for the correction", "known_error": "Seven anion vacancies' levels were 0.5 eV from measured ones on average."}, "notes": ["Only the nearest neighbours are listed, so longer bonds may be left out.", "The remaining notes are on the crystal's structure and ground state.", "r²SCAN puts Cu's and Ag's filled d levels too high, so such a compound's gap is typically 1 to 2 eV too narrow, and can close."], "caution": "Some of these results are doubtful; see the notes after them.", "structure": {"cell": {"a": 5.036, "c": 9.84}, "sites": [["Ag", "2a", 0, 0, 0], ["Mg", "2a", 0, 0, 0.3309], ["In", "2a", 0, 0, 0.6697], ["F", "4c", 0.1721, 0.1721, 0.4954], ["F", "4c", 0.2102, 0.2102, 0.1954], ["F", "4c", 0.2222, 0.2222, 0.8083]], "relaxed_in": "r²SCAN", "starting_structure": "a calculated one from the Alexandria database"}, "values": {"host_band_gap_eV": 3.61, "stable_charges": [1, -1], "further_charges_may_be_stable": true, "transition_levels": [{"charges": "+1/-1", "above_valence_band_eV": 2.44, "below_conduction_band_eV": 1.17}]}, "ground_state": {"method": "r²SCAN", "program": "our DFT code", "energy_above_hull_meV_per_atom": 39, "magnetic_order": "none"}, "notes_on_the_results": {"notes": ["Charges from +1 to −1 were calculated, in a supercell of 72 atoms whose images lie 10.1 Å apart. There, at one mean-value k-point, away from Γ, VASP relaxed ten defect structures with PBEsol, and then, with r²SCAN, the best at each charge that the defect held. A relaxation stops, often at its first step in the second functional, once it is predicted to gain under 4 meV more in the first or 8 meV in the second, and that gain is counted. One that runs out of steps may have up to 50 meV left. The size correction (after Kumagai and Oba) uses a static permittivity of 5.4 to 6.4 by axis. Of three sites it is on the one that is lowest at a charge of +1, by 0.15 and 0.18 eV in PBEsol. Its other charges were started only there, and on another site its levels may differ.", "VASP then ran HSE06 on three of the defect's structures and on the perfect cell, with the atoms held. Those are the states that were stable in r²SCAN or might become so, and the hybrid hasn't tested any other charge. The valence-band top is the perfect cell's highest level, moved by r²SCAN's step from its k-point to the true top, and the gap of 3.6 eV is HSE06's by our DFT code.", "As the Fermi level rises through the gap, the defect's charge goes from +1 to −1. (+1/−1) lies 2.44 eV above the valence-band top and 1.17 eV below the conduction-band bottom. It takes more than one electron at once, but there the charge 0 lies 0.07 eV higher, so near that a negative U isn't shown.", "Counting from the valence-band top, the study from r²SCAN's energies, in the same gap, has (+1/−1) at 2.29 eV.", "At a charge of +1, its nearest Mg (at first 2.03 Å away) moves about 0.25 Å outwards, its nearest In (at first 2.11 Å away) moves about 0.3 Å outwards, its nearest Ag (at first 2.34 Å away) moves about 0.1 Å inwards, and its nearest F (at first 2.45 Å away) moves about 0.75 Å inwards. At a charge of −1, one Ag atom nearby moves 1.3 Å towards the site, and then has 5 F at 2.52 to 3.06 Å, 1 In at 2.63 Å and 1 Mg at 3.00 Å.", "HSE06 often makes so wide a gap too narrow, by a few tenths of an eV or, in the widest, by over 2 eV, so levels may lie further from one edge or both than is given, and one just inside the true gap may be missed."]}, "run_times": {"this_property": ["Our DFT code, r²SCAN single point (18 atoms, 75 k-points): 11 s on 4 vCPUs (AMD EPYC).", "Our DFT code, HSE06 single point with band energies (18 atoms, 75 k-points, bands at 1 k-point): 77 s on 16 vCPUs (AMD EPYC).", "Our DFT code, r²SCAN single point with band energies (18 atoms, 64 k-points, bands at 4 k-points): 13 s on 4 vCPUs (AMD EPYC).", "Our DFT code, r²SCAN DFPT Γ-point phonons, permittivity and Born charges with their ground state (18 atoms, 64 k-points, further k-points of its own for the field's response): 54 s on 16 vCPUs (AMD EPYC).", "pydefect, finite-size charge corrections, 11 runs: 2 to 3 s each on 4 vCPUs (AMD EPYC), summing to 28 s.", "Its runs, timed or not, include those on the perfect crystal, and the semilocal search for the defect's structures."]}}